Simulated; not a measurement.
{"formula": "CrUSe4", "space_group": "P2/m", "property": "Bader charges", "method": {"name": "r²SCAN+rVV10, with Bader's analysis of the density", "program": "our DFT code", "known_error": "In our tests on over 100 crystals, our DFT code's and VASP's mean charges of an element differed by 0.01 e in the median, and by about 0.3 e at most, in perchlorates, where our DFT code's match a calculation with all the electrons."}, "notes": ["A Bader charge is not an oxidation state: in a salt it's usually smaller, and in an alloy it also counts how the atoms share the space.", "Our own script averages the atoms' charges, and gives any maximum of the density on a bond between two like atoms of a non-metal or metalloid to those atoms.", "The values leave out spin–orbit coupling.", "The remaining notes are on the crystal's structure and ground state.", "A partly filled 5f shell has several states in r²SCAN, and a calculation can end in one that is up to 0.1 eV per atom above the lowest, with another gap and another ranking of the magnetic orders.", "The ground state's moments on uranium are the spins alone, without the orbital moments that spin–orbit coupling brings. The real moments on uranium, and their order, may be quite different, or they may vanish.", "r²SCAN puts the filled 5f levels of uranium too high and the empty ones too low, so the real gap may be much wider than r²SCAN's.", "With spin–orbit coupling a gap in r²SCAN+rVV10 is usually too narrow, so it needn't be nearer the real one than the gap without.", "r²SCAN+rVV10 can choose the wrong magnetic order, or give one to a crystal that really has none."], "caution": "The crystal's structure or ground state is in some doubt; see the notes after the results.", "values": {"mean_charges_e": {"Cr": 1.24, "U": 1.96, "Se": -0.8}, "mean_basin_volumes_Å3": {"Cr": 11.1, "U": 19.3, "Se": 31.4}}, "structure": {"cell": {"a": 6.404, "b": 3.907, "c": 6.531, "beta": 107.46}, "sites": [["Cr", "1a", 0, 0, 0], ["U", "1e", 0.5, 0.5, 0], ["Se", "2m", 0.2379, 0, 0.7494], ["Se", "2n", 0.2138, 0.5, 0.2328]], "relaxed_in": "r²SCAN+rVV10", "starting_structure": "a calculated one from the Alexandria database"}, "ground_state": {"method": "r²SCAN+rVV10", "program": "our DFT code", "energy_above_hull_meV_per_atom": 56, "magnetic_order": "antiferromagnetic"}, "notes_on_the_results": {"notes": ["The remaining notes are on the crystal's structure and ground state.", "Another structure of this formula, one from Alexandria in space group P2/m too but with its atoms arranged differently, lies 5 meV per atom below the crystal."]}, "run_times": {"this_property": ["Our DFT code, r²SCAN+rVV10 single point with Bader charges (12 atoms, 120 k-points, spin-polarised): 61 s on 16 vCPUs (Intel Xeon)."]}}